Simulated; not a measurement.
{"formula": "Po", "space_group": "R-3m", "property": "plasma frequency and Fermi velocity", "method": {"name": "r²SCAN+rVV10", "program": "The DFT code and BoltzTraP2 26.3.1", "known_error": "In our tests on 28 metals, its plasma frequencies missed the measured ones by 13% in the median and were mostly too high, most of all in the magnets Fe and FeSn, at 1.7 and 2.6 times the measured."}, "notes": ["BoltzTraP2 interpolated the bands from 4075 irreducible k-points. The sums over the Fermi surface are at 300 K, without spin–orbit coupling. The plasma frequency is Drude's, unscreened. All electrons are taken to have one mean free path λ, which isn't calculated. Correlations that make electrons heavier are left out.", "The remaining notes are on the crystal's structure and ground state.", "A real form can lie above another if it is made at high pressure or temperature. DFT can also misrank two forms, as r²SCAN puts rutile above anatase, and hcp Co above bcc."], "caution": "The crystal's structure or ground state is in some doubt; see the notes after the results.", "values": {"plasma_frequency_eV": 11.0, "rms_fermi_velocity_1e5_m_per_s": 17.4, "resistivity_times_mean_free_path_1e-16_ohm_m2": 7.09, "lowest_plasma_frequency_eV": 10.93, "highest_plasma_frequency_eV": 11.04, "resistivity_times_mean_free_path_along_best_axis_1e-16_ohm_m2": 7.04, "resistivity_times_mean_free_path_along_worst_axis_1e-16_ohm_m2": 7.2}, "structure": {"cell": {"a": 4.719, "c": 5.668}, "sites": [["Po", "3a", 0, 0, 0]], "relaxed_in": "r²SCAN+rVV10", "starting_structure": "a measured one from the Crystallography Open Database"}, "ground_state": {"method": "r²SCAN+rVV10", "program": "dft", "energy_above_hull_meV_per_atom": 24, "magnetic_order": "none"}, "notes_on_the_results": {"notes": ["The plasma frequency is 11.04 eV in the ab plane and 10.93 along c, with a root mean square of 11.00. On their own k-mesh, these sums have 0.56 states per eV and atom at the Fermi level.", "The resistivity times λ is 7.04 × 10⁻¹⁶ Ω m² in the ab plane and 7.20 along c, with a harmonic mean of 7.09.", "The remaining notes are on the crystal's structure and ground state.", "The crystal's relaxation moved far from the starting structure.", "Its cell's c ends 15% longer than in the measured structure from which it began, which is beyond the usual error.", "The crystal's structure is within 0.1 Å of space group Pm-3m.", "The crystal lies 24 meV per atom above another structure of this formula, one built by analogy with a form of Te, in space group P3_221."]}, "run_times": {"this_property": ["r²SCAN+rVV10 single point with band energies, 7 runs (1 atom, 1,372 k-points): from 5 s (bands at 213 k-points) to 27 s (bands at 4,075 k-points) on 4 vCPUs (AMD EPYC), summing to 66 s.", "BoltzTraP2, band interpolation and Boltzmann transport, 3 runs (1 atom, 3 bands): from 10 s (213 irreducible k-points) to 21 s (1,513 irreducible k-points) on 4 vCPUs (AMD EPYC), summing to 41 s.", "BoltzTraP2, band interpolation and Boltzmann transport (1 atom, 3 bands, 4,075 irreducible k-points): 60 s on 32 vCPUs (Intel Xeon).", "Together these used 39 vCPU-minutes."]}}